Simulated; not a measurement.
{"formula": "La2Ti3O9", "space_group": "P-1", "property": "large polarons", "method": {"name": "r²SCAN, by Fröhlich's model and Feynman's solution of it, from the band masses, the Born charges and the vibrations at Γ", "program": "dft", "known_error": "In our tests on six simple semiconductors and halides, the electrons' coupling lay within 20% of the value that follows from measurements in five (listed by Devreese, arXiv:cond-mat/0004497) and was half of it in CuCl (whose measured phonon we took from memory), and holes, edges of d or f bands and compounds of Pb, Bi or Po weren't tested."}, "notes": ["Masses are in electron masses, at the polar phonons' energy from each band edge, and α is the Fröhlich coupling. The model leaves out short-range forces, which can trap a carrier whatever its α.", "Here k is in the reciprocal vectors of the cell that is given.", "The remaining notes are on the crystal's structure and ground state.", "In a wide-gap oxide of Ti, V, Nb, Ta, Mo or W, the gap in r²SCAN is typically 0 to 15% below the measured edge of absorption, by our tests."], "caution": "The crystal's structure or ground state is in some doubt; see the notes after the results.", "values": {"electron_frohlich_coupling": 5.62, "electron_polaron_binding_meV": null, "electron_polaron_mass_m_e": null, "hole_frohlich_coupling": 6.53, "hole_polaron_binding_meV": null, "hole_polaron_mass_m_e": null, "mean_longitudinal_polar_phonon_meV": 62}, "structure": {"cell": {"a": 5.839, "b": 7.977, "c": 8.858, "alpha": 108.43, "beta": 107.52, "gamma": 90.92}, "sites": [["La", "2i", 0.1206, 0.1924, 0.2147], ["La", "2i", 0.1937, 0.8171, 0.4193], ["Ti", "2i", 0.2378, 0.5218, 0.0058], ["Ti", "2i", 0.343, 0.4946, 0.6566], ["Ti", "2i", 0.424, 0.078, 0.8505], ["O", "2i", 0.005, 0.6703, 0.0555], ["O", "2i", 0.1191, 0.0055, 0.6908], ["O", "2i", 0.1572, 0.5655, 0.7953], ["O", "2i", 0.1448, 0.3072, 0.4988], ["O", "2i", 0.286, 0.9958, 0.0018], ["O", "2i", 0.3457, 0.5408, 0.2395], ["O", "2i", 0.4222, 0.6771, 0.6017], ["O", "2i", 0.4217, 0.9757, 0.3115], ["O", "2i", 0.4449, 0.3241, 0.9324]], "relaxed_in": "r²SCAN", "starting_structure": "a calculated one from the Materials Project"}, "ground_state": {"method": "r²SCAN", "program": "dft", "energy_above_hull_meV_per_atom": 46, "magnetic_order": "none"}, "notes_on_the_results": {"notes": ["ε∞ is 4.70 and ε₀ is 27.3, and 1/ε∞ − 1/ε₀, as a mean over directions, is 0.176. The longitudinal polar modes that screen most lie between 24 and 106 meV. One mean stands for them only roughly.", "Electrons, at the zone-boundary point k = (0, 0.5, −0.5): the conductivity mass is 2.8, and α uses ⟨√m⟩² = 4.1. Summed over the polar modes, α is 5.62, and with a mean phonon of 61 meV the length √(ħ/2mω) is 3.9 Å. The polaron is bound by 378 meV, and its mass is 36. With the band's anisotropy, the coupling adds to the polaron's mass, to first order, as α = 8.79 would in a round band. By direction and band, the masses run from about 0.96 to 24 or more, so one mass stands for them only roughly. The polaron's binding and mass count as no value, since so strongly coupled a carrier may well trap itself and hop, which a large polaron's model doesn't describe. Many carriers would lie further from the edge than the band was followed, so the conductivity mass and the polaron's mass are rough.", "Holes, at the zone-boundary point k = (0, 0, 0.5): the conductivity mass is 4.4, and α uses ⟨√m⟩² = 5.4. Summed over the polar modes, α is 6.53, and with a mean phonon of 60 meV the length √(ħ/2mω) is 3.4 Å. The polaron is bound by 446 meV, and its mass is 80. With the band's anisotropy, the coupling adds to the polaron's mass, to first order, as α = 8.53 would in a round band. By direction and band, the masses run from about 1.9 to 47 or more, so one mass stands for them only roughly. The polaron's binding and mass count as no value, since so strongly coupled a carrier may well trap itself and hop, which a large polaron's model doesn't describe. Many carriers would lie further from the edge than the band was followed, so the conductivity mass and the polaron's mass are rough. Another valley at a point near k = (0.4, −0.21, 0.29), 0.05 eV further from the gap, is left out. At the zone-boundary point k = (0, 0.5, −0.5) the valence bands are within 0.02 eV of this edge, which a parabola with that conductivity mass wouldn't be, so the holes' values are rough.", "Each band within 0.12 eV of an edge is calculated out to 0.4 Å⁻¹ from it, and interpolated smoothly between the calculated directions. The conductivity mass is from the carriers' mean squared speed in those bands, by Boltzmann's weights. Their kT is set to two fifths of the phonons' energy, so that a parabolic band's current would be carried at that energy.", "For the coupling and the range of masses, a band is taken as a parabola in each direction, which understates α and the polaron's mass where it flattens further out. Where it doesn't reach the phonons' energy, the parabola is fitted where it comes nearest to that, and is rough. In the coupling, a split-off band counts by its Boltzmann factor at 300 K, or is left out if it's over 0.04 eV away and flat in some direction. A polaron's mass is the conductivity mass times the factor that Feynman's whole solution gives for the ellipsoid that best fits its band.", "The remaining notes are on the crystal's structure and ground state.", "Another structure of this formula, one from the Materials Project in space group C2, lies 16 meV per atom below the crystal."]}, "run_times": {"this_property": ["r²SCAN DFPT Γ-point phonons, permittivity and Born charges with their ground state (28 atoms, 36 k-points, further k-points of its own for the field's response): 4.2 min on 16 vCPUs (Intel Xeon).", "r²SCAN single point with band energies, 5 runs (28 atoms, 36 k-points): from 8 s (bands at 15 k-points) to 59 s (bands at 189 k-points) on 16 vCPUs, summing to 2.0 min.", "Together these used 1.7 vCPU-hours."]}}